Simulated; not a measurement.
{"formula": "Li2BaZn2Si2", "space_group": "R-3m", "property": "orbital make-up of the electronic states", "method": {"name": "r²SCAN, with Löwdin's projections of the states", "program": "our DFT code", "known_error": "In our tests on 61 crystals, our DFT code and VASP agreed within 0.05 eV on a centre and 1 point on a share nine times in ten, but another choice of orbitals often changes a share by 10 to 60% of itself, and typically moves a centre by 0.1 eV, or by 0.3 for an early metal's d and 0.7 for a metal's p."}, "notes": ["Our DFT code projects the states on free atoms' orbitals, made orthogonal by Löwdin's method, and our own script averages over energy, so counts and shares are approximate.", "A shell's centre is the mean energy of the middle 80% of its filled states, over all its element's atoms, and its marks are the means around their 10% and 90% points. Its count includes its share of the bonds, so a formally empty shell has one too.", "In our tests against measurement (in arXiv:1505.05245 and arXiv:2007.11150), r²SCAN put the d states of Zn and Cd 1.6 to 3.2 eV too high.", "Energies are from the Fermi level, and states are counted down to −17 eV. A shell may have gaps between its marks, so its centre is a mean and needn't be a level. Weight in a distant band can pull a mark far out, and the centre too.", "Densities of states are of both spins, and are converged to about 5%, except beside narrow peaks and in dips. Those at the Fermi level are averaged over about 0.1 eV, so beside a steep edge they take in its tail.", "The rest of the states lies in shells that aren't named, such as most elements' outer s, or in no orbital, as between the atoms. Most metals' empty p shells aren't projected on, so their neighbours' counts and shares take in part of that weight.", "The empty d shell of Ba is projected on for the shares, and not for the counts.", "The d shell of Ba is wide enough to take in part of the neighbours' states, so its weight at the Fermi level can be too high.", "These states are calculated without spin–orbit coupling, which would split Ba 5p."], "values": {"filled_shells": {"Ba 5p": {"electrons_per_atom": 6.0, "centre_eV": -13.68, "lower_mark_eV": -14.0, "upper_mark_eV": -13.2}, "Zn 3d": {"electrons_per_atom": 10.0, "centre_eV": -7.42, "lower_mark_eV": -7.8, "upper_mark_eV": -7.1}, "Si 3p": {"electrons_per_atom": 4.2, "centre_eV": -2.04, "lower_mark_eV": -5.1, "upper_mark_eV": -0.7}}, "states_at_the_fermi_level_per_eV_per_atom": 0.27, "mean_states_per_eV_per_atom_in_ranges_from_the_fermi_level": {"−1.5 to 0 eV": 0.43, "−0.3 to 0 eV": 0.19, "0 to 0.3 eV": 0.25, "0 to 1.5 eV": 0.2}, "shares_at_the_fermi_level_percent": {"Ba 5d": 36, "Si 3p": 33, "Zn 3d": 1, "the rest": 29}, "states_at_the_fermi_level_per_eV_per_atom_of_its_element": {"Ba 5d": 0.68, "Zn 3d": 0.012, "Si 3p": 0.31}}, "structure": {"cell": {"a": 4.266, "c": 26.729}, "sites": [["Li", "6c", 0, 0, 0.1407], ["Ba", "3a", 0, 0, 0], ["Zn", "6c", 0, 0, 0.4322], ["Si", "6c", 0, 0, 0.2427]], "relaxed_in": "r²SCAN", "starting_structure": "a guess, made by putting other elements into another crystal's structure, and relaxing or resizing it with learned potentials"}, "ground_state": {"method": "r²SCAN", "program": "our DFT code", "energy_above_hull_meV_per_atom": 0, "magnetic_order": "none"}, "notes_on_the_results": {"notes": ["Within 1.5 eV of the Fermi level the density of states, per eV and atom and averaged over about 0.1 eV, is highest (0.78) at −0.90 eV. It stays above half of that from −2.43 to −0.68 eV, which reaches beyond those 1.5 eV. Within 1.5 eV of the Fermi level it is lowest (0.14) at −0.35 eV."]}, "run_times": {"this_property": ["Our DFT code, r²SCAN single point with density of states, 2 runs (7 atoms, 10×10×10 k-mesh, 18×18×18 k-mesh for the density of states): 17 to 30 s each on 16 vCPUs (Intel Xeon).", "Of these, the runs added for the analysis of the shells (methods run: r²SCAN) used 8.0 vCPU-minutes.", "Of these, the runs added for the analysis of the Fermi level (methods run: r²SCAN) used 4.5 vCPU-minutes.", "A calculation may also rest on runs that weren't added for it."]}}